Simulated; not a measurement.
{"material": "amorphous Hf₀.₇Ga₀.₃O₁.₈₅ on SiGe₃", "family": "amorphous insulators on silicon, germanium and other cubic channels", "design": {"channel": "SiGe3", "host": "Hf", "guest": "Ga", "share": 0.3, "nitrogen": 0}, "what": "one periodic stack of amorphous Hf₀.₇Ga₀.₃O₁.₈₅ and SiGe₃(001), with two interfaces", "formula": "Ga14Hf32Ge64O101Si24", "method": "A stack is periodic, with two abrupt interfaces on SiGe₃(001), and has no native oxide, interlayer, hydrogen or fixed charge. The insulator has just enough extra anions to take the electrons of the faces' cut bonds. The channel is an unstrained, ordered cell of eight atoms, and not a random alloy. The insulator was melted and quenched between the faces by the learned potential PET-MAD, with every mass set to 25 u, under restraints that keep the channel whole, its back bonds free of anions, the anions apart and the film unpolarised. Then r²SCAN relaxed it for up to about eight steps at one k-point, with the channel's inner planes held, and lined up the two sides by the potentials at their atoms. The insulator's edges are medians over 6 cells of the glass alone, which PET-MAD quenched and r²SCAN relaxed. They are from PBE0 with 1/ε∞ of exact exchange, in one snapshot of PET-MAD's zero-point and 300 K vibrations. The channel's edges are HSE06's at r²SCAN's lattice, with the valence edge raised as spin–orbit coupling raises r²SCAN's. The code is our DFT code, but for the channel's lattice and spin–orbit shift and the glass's ε∞, which are VASP's.", "check_against_measurements": {"summary": "This method failed its check, against internal photoemission from one group on 12 channels and photoemission from seven groups on silicon. Between channels, a change in the insulator's conduction edge over the channel's valence edge was 0.68 eV off (root mean square), where 0.5 was allowed and predicting no change gives 0.70. A change of insulator was 0.69 eV off for electrons, against 0.64, and 0.87 for holes, against 0.92. Without silica, both were about twice as far off as predicting no change. Against internal photoemission, the conduction edges of insulators other than silica lay 0.5 eV too low on silicon, on average, and 0.5 eV too high on germanium. Barriers for holes were 0.7 eV too high on average, and Al₂O₃'s and HfO₂'s on silicon 0.9 to 2.3 eV too high. Nine of the alloy channels weren't compared, SiGe among them. The channel's gap, which the barrier for electrons subtracts, is unchecked, as are the density, the permittivity and the bonds.", "properties": {}}, "caveats": ["The potential feels no long-range field, and it sets where the ions near the interface end up, and so the interface's dipole. Melting eight pairs again in r²SCAN moved their mean barriers by up to 0.7 eV, and the standard errors leave that out.", "A stack has a gap if r²SCAN gives it over 0.3 eV at its one k-point. The others are averaged in, and the mean is unsound if they are the majority.", "By our own rule, a cell is partly crystallised if its cations' strongest Bragg peak is over half a perfect crystal's. Glassy ones have 0.15 to 0.4 of it, and some lie between.", "The hybrid's gaps of these glasses can miss those of real films by about 2 eV either way. Silica's is 9.9 eV against a measured 8.9 (Afanas'ev and Stesmans, 2000)."], "this_stack": {"electron_barrier_ev": 1.767, "hole_barrier_ev": 3.384, "r2scan_gap_at_one_k_point_ev": 1.185}, "mean_of_all_stacks": {"electron_barrier_ev": 1.971, "hole_barrier_ev": 3.18, "percent_with_a_gap": 90.0}, "partly_crystallised": false, "strongest_bragg_peak_of_the_cations": 0.19, "mean_atom_of_the_channel_faces": {"bonds_to_insulator_anions": 2.0, "bonds_to_insulator_cations": 0.0, "bonds_along_the_face": 0.0, "share_with_under_four_bonds": 0.0}, "largest_force_left_ev_angstrom": 0.092, "quench_ps": 14.4, "structure_from_learned_potential": {"lattice_angstrom": [[11.229, 0.0, 0.0], [0.0, 11.229, 0.0], [0.0, 0.0, 32.132]], "sites_fractional": [["Ge", 0.9861, 0.9935, 0.4372], ["Ge", 0.2835, 0.2808, 0.4301], ["Ge", 0.9859, 0.4647, 0.4461], ["Ge", 0.2808, 0.7632, 0.4366], ["Ge", 0.4834, 0.9885, 0.4355], ["Ge", 0.7755, 0.2558, 0.4322], ["Ge", 0.4966, 0.4804, 0.4347], ["Ge", 0.7705, 0.7831, 0.444], ["Ge", 0.3769, 0.1248, 0.3897], ["Ge", 0.3812, 0.6209, 0.3921], ["Ge", 0.8853, 0.1234, 0.3873], ["Ge", 0.8783, 0.6246, 0.4019], ["Si", 0.1295, 0.3853, 0.3935], ["Si", 0.1322, 0.8768, 0.3971], ["Si", 0.6351, 0.3742, 0.3917], ["Si", 0.6339, 0.8831, 0.395], ["Si", 0.2463, 0.9994, 0.3504], ["Si", 0.2498, 0.504, 0.3497], ["Si", 0.7506, 0.0012, 0.3493], ["Si", 0.755, 0.5052, 0.3522], ["Ge", 0.0102, 0.2574, 0.349], ["Ge", 0.0036, 0.7499, 0.3539], ["Ge", 0.5073, 0.2518, 0.3491], ["Ge", 0.5078, 0.7545, 0.3513], ["Ge", 0.1264, 0.1236, 0.3058], ["Ge", 0.3736, 0.3764, 0.3058], ["Ge", 0.1264, 0.6236, 0.3058], ["Ge", 0.3736, 0.8764, 0.3058], ["Ge", 0.6264, 0.1236, 0.3058], ["Ge", 0.8736, 0.3764, 0.3058], ["Ge", 0.6264, 0.6236, 0.3058], ["Ge", 0.8736, 0.8764, 0.3058], ["Ge", 0.0014, 0.9986, 0.2611], ["Ge", 0.2486, 0.2514, 0.2611], ["Ge", 0.0014, 0.4986, 0.2611], ["Ge", 0.2486, 0.7514, 0.2611], ["Ge", 0.5014, 0.9986, 0.2611], ["Ge", 0.7486, 0.2514, 0.2611], ["Ge", 0.5014, 0.4986, 0.2611], ["Ge", 0.7486, 0.7514, 0.2611], ["Ge", 0.3736, 0.1236, 0.2174], ["Ge", 0.3736, 0.6236, 0.2174], ["Ge", 0.8736, 0.1236, 0.2174], ["Ge", 0.8736, 0.6236, 0.2174], ["Si", 0.1264, 0.3764, 0.2174], ["Si", 0.1264, 0.8764, 0.2174], ["Si", 0.6264, 0.3764, 0.2174], ["Si", 0.6264, 0.8764, 0.2174], ["Si", 0.2486, 0.9986, 0.1747], ["Si", 0.2486, 0.4986, 0.1747], ["Si", 0.7486, 0.9986, 0.1747], ["Si", 0.7486, 0.4986, 0.1747], ["Ge", 0.0014, 0.2514, 0.1747], ["Ge", 0.0014, 0.7514, 0.1747], ["Ge", 0.5014, 0.2514, 0.1747], ["Ge", 0.5014, 0.7514, 0.1747], ["Ge", 0.1264, 0.1236, 0.1311], ["Ge", 0.3736, 0.3764, 0.1311], ["Ge", 0.1264, 0.6236, 0.1311], ["Ge", 0.3736, 0.8764, 0.1311], ["Ge", 0.6264, 0.1236, 0.1311], ["Ge", 0.8736, 0.3764, 0.1311], ["Ge", 0.6264, 0.6236, 0.1311], ["Ge", 0.8736, 0.8764, 0.1311], ["Ge", 0.0007, 0.0018, 0.0852], ["Ge", 0.2486, 0.2507, 0.0852], ["Ge", 0.9992, 0.506, 0.0859], ["Ge", 0.2486, 0.7454, 0.0861], ["Ge", 0.4992, 0.004, 0.0854], ["Ge", 0.7538, 0.244, 0.0868], ["Ge", 0.4994, 0.501, 0.0846], ["Ge", 0.7428, 0.7542, 0.0857], ["Ge", 0.3676, 0.1193, 0.0398], ["Ge", 0.3667, 0.6222, 0.0382], ["Ge", 0.8736, 0.1227, 0.0387], ["Ge", 0.8616, 0.6224, 0.0425], ["Si", 0.1298, 0.386, 0.0437], ["Si", 0.1236, 0.8702, 0.045], ["Si", 0.6312, 0.3697, 0.0465], ["Si", 0.626, 0.8864, 0.0414], ["Si", 0.2558, 0.9708, 0.0013], ["Si", 0.2696, 0.4684, 0.9951], ["Si", 0.7668, 0.9807, 0.995], ["Si", 0.7608, 0.4716, 0.0026], ["Ge", 0.9843, 0.2865, 0.0017], ["Ge", 0.9736, 0.769, 0.0023], ["Ge", 0.4978, 0.2608, 0.0008], ["Ge", 0.4748, 0.7812, 0.0009], ["O", 0.2351, 0.8858, 0.733], ["Hf", 0.9586, 0.6513, 0.9001], ["O", 0.3687, 0.1039, 0.813], ["Hf", 0.3708, 0.2192, 0.7548], ["O", 0.0752, 0.8891, 0.798], ["O", 0.9166, 0.7658, 0.5842], ["O", 0.7933, 0.1252, 0.7612], ["O", 0.8839, 0.6103, 0.8322], ["O", 0.1144, 0.4505, 0.7639], ["O", 0.6717, 0.7239, 0.5778], ["O", 0.6782, 0.518, 0.9656], ["Hf", 0.3992, 0.3578, 0.918], ["Hf", 0.1676, 0.1126, 0.517], ["O", 0.4404, 0.2709, 0.8631], ["O", 0.2692, 0.623, 0.716], ["O", 0.0787, 0.248, 0.8706], ["O", 0.9637, 0.9401, 0.72], ["O", 0.2632, 0.8255, 0.66], ["O", 0.899, 0.5853, 0.7509], ["O", 0.995, 0.0832, 0.4833], ["Hf", 0.7835, 0.5576, 0.6997], ["Hf", 0.587, 0.7599, 0.7474], ["Hf", 0.638, 0.0646, 0.7323], ["Hf", 0.9302, 0.9887, 0.7803], ["O", 0.9923, 0.2717, 0.7126], ["O", 0.1485, 0.0352, 0.5813], ["O", 0.188, 0.8015, 0.5761], ["O", 0.1889, 0.6365, 0.805], ["Hf", 0.9216, 0.2005, 0.8446], ["Ga", 0.1659, 0.8895, 0.8457], ["O", 0.3993, 0.8817, 0.5519], ["O", 0.5691, 0.1107, 0.5933], ["Ga", 0.2566, 0.8259, 0.5232], ["O", 0.9505, 0.4918, 0.6761], ["O", 0.047, 0.2352, 0.5455], ["O", 0.3911, 0.3753, 0.4533], ["Hf", 0.4697, 0.9545, 0.8173], ["Hf", 0.7366, 0.7512, 0.839], ["Hf", 0.7467, 0.1514, 0.613], ["Hf", 0.5244, 0.5475, 0.8219], ["O", 0.7665, 0.1108, 0.6843], ["O", 0.248, 0.705, 0.4859], ["O", 0.2395, 0.4046, 0.8625], ["O", 0.8537, 0.7302, 0.6741], ["O", 0.0587, 0.762, 0.8625], ["O", 0.3971, 0.3445, 0.7161], ["O", 0.8581, 0.8188, 0.7945], ["Hf", 0.5906, 0.2332, 0.8332], ["Hf", 0.9311, 0.3823, 0.539], ["Hf", 0.6604, 0.5956, 0.5263], ["O", 0.5768, 0.6838, 0.8606], ["O", 0.9208, 0.3458, 0.8044], ["Hf", 0.0968, 0.12, 0.9211], ["O", 0.7561, 0.556, 0.636], ["O", 0.649, 0.4099, 0.8199], ["O", 0.9837, 0.4515, 0.5969], ["O", 0.8689, 0.3877, 0.9865], ["Ga", 0.0199, 0.1362, 0.5916], ["O", 0.7129, 0.0366, 0.9532], ["O", 0.015, 0.7079, 0.9545], ["Ga", 0.3444, 0.3994, 0.6668], ["Hf", 0.3676, 0.9657, 0.6965], ["O", 0.0304, 0.4736, 0.4987], ["O", 0.7692, 0.3939, 0.7321], ["O", 0.5069, 0.0558, 0.484], ["O", 0.5301, 0.7337, 0.9528], ["O", 0.5221, 0.2573, 0.9463], ["O", 0.6729, 0.6204, 0.7874], ["O", 0.5478, 0.5327, 0.57], ["O", 0.6583, 0.2784, 0.6402], ["O", 0.2407, 0.4691, 0.9447], ["Hf", 0.0958, 0.5541, 0.7115], ["O", 0.3599, 0.8835, 0.9839], ["Hf", 0.4896, 0.0335, 0.5434], ["O", 0.9309, 0.0014, 0.565], ["O", 0.1901, 0.9515, 0.4972], ["O", 0.5169, 0.0937, 0.6874], ["O", 0.6198, 0.8535, 0.8041], ["O", 0.4273, 0.5362, 0.6527], ["Hf", 0.749, 0.04, 0.891], ["O", 0.5711, 0.5366, 0.4776], ["O", 0.0621, 0.2756, 0.953], ["O", 0.7328, 0.1553, 0.4709], ["Ga", 0.2791, 0.1422, 0.6071], ["O", 0.2238, 0.2731, 0.7901], ["O", 0.9152, 0.21, 0.6288], ["O", 0.4853, 0.9669, 0.7546], ["O", 0.5566, 0.1936, 0.7724], ["O", 0.877, 0.3502, 0.4616], ["O", 0.0061, 0.4897, 0.8998], ["O", 0.7943, 0.4914, 0.5375], ["O", 0.0092, 0.9162, 0.6442], ["Ga", 0.126, 0.3889, 0.9077], ["O", 0.168, 0.023, 0.9661], ["O", 0.2901, 0.1103, 0.7182], ["O", 0.0768, 0.7193, 0.7397], ["Hf", 0.8067, 0.4782, 0.7922], ["Hf", 0.0037, 0.7122, 0.7982], ["Ga", 0.3687, 0.683, 0.6727], ["Hf", 0.6112, 0.6158, 0.9193], ["O", 0.6296, 0.6399, 0.703], ["O", 0.0759, 0.6729, 0.6579], ["O", 0.9254, 0.101, 0.9063], ["O", 0.3927, 0.4544, 0.7997], ["O", 0.2647, 0.2282, 0.9147], ["O", 0.7472, 0.2223, 0.8642], ["O", 0.7535, 0.8717, 0.8822], ["O", 0.0223, 0.143, 0.7929], ["Hf", 0.8259, 0.0734, 0.5148], ["Hf", 0.0321, 0.3401, 0.6498], ["O", 0.3885, 0.3823, 0.9891], ["O", 0.8695, 0.8824, 0.9858], ["O", 0.3373, 0.1321, 0.5511], ["O", 0.1793, 0.429, 0.6723], ["O", 0.3975, 0.8632, 0.4513], ["Hf", 0.287, 0.7395, 0.7663], ["Hf", 0.5791, 0.6157, 0.6196], ["O", 0.6962, 0.9698, 0.5392], ["O", 0.5848, 0.0554, 0.8545], ["O", 0.1441, 0.2218, 0.6261], ["O", 0.7569, 0.9586, 0.6228], ["O", 0.6974, 0.8954, 0.7196], ["O", 0.2185, 0.2145, 0.4727], ["Ga", 0.7671, 0.8575, 0.5756], ["Ga", 0.3312, 0.8551, 0.606], ["Hf", 0.2626, 0.2064, 0.85], ["O", 0.7793, 0.6518, 0.9005], ["O", 0.3764, 0.2696, 0.6309], ["Ga", 0.0604, 0.2904, 0.7674], ["O", 0.1809, 0.0363, 0.871], ["Ga", 0.5171, 0.197, 0.6414], ["O", 0.498, 0.4928, 0.8926], ["Ga", 0.8307, 0.237, 0.719], ["Hf", 0.1021, 0.8324, 0.6903], ["Hf", 0.836, 0.9086, 0.676], ["O", 0.4508, 0.6841, 0.7832], ["Ga", 0.0449, 0.8875, 0.5875], ["O", 0.8664, 0.9068, 0.4614], ["Ga", 0.2326, 0.4702, 0.8076], ["O", 0.4524, 0.7493, 0.6252], ["O", 0.4403, 0.7899, 0.7111], ["O", 0.808, 0.2135, 0.5542], ["Hf", 0.9282, 0.6221, 0.6233], ["O", 0.724, 0.7356, 0.4926], ["O", 0.3539, 0.0105, 0.6323], ["O", 0.8578, 0.035, 0.8355], ["O", 0.3189, 0.8547, 0.8244]]}, "structure_after_r2scan": {"lattice_angstrom": [[11.229, 0.0, 0.0], [0.0, 11.229, 0.0], [0.0, 0.0, 32.132]], "sites_fractional": [["Ge", 0.9807, 0.9893, 0.4361], ["Ge", 0.279, 0.2792, 0.4294], ["Ge", 0.984, 0.4673, 0.4432], ["Ge", 0.2778, 0.7627, 0.4354], ["Ge", 0.4817, 0.9855, 0.4345], ["Ge", 0.7738, 0.2561, 0.4313], ["Ge", 0.4917, 0.4786, 0.4339], ["Ge", 0.7667, 0.7791, 0.4432], ["Ge", 0.3742, 0.1231, 0.3901], ["Ge", 0.3788, 0.6202, 0.3917], ["Ge", 0.8825, 0.1228, 0.3871], ["Ge", 0.8743, 0.6243, 0.4008], ["Si", 0.1283, 0.3843, 0.3927], ["Si", 0.13, 0.8762, 0.3969], ["Si", 0.6326, 0.3743, 0.3922], ["Si", 0.6324, 0.8816, 0.395], ["Si", 0.2451, 0.9984, 0.3499], ["Si", 0.2491, 0.5034, 0.3489], ["Si", 0.7491, 0.9997, 0.3487], ["Si", 0.7526, 0.5032, 0.3515], ["Ge", 0.009, 0.2561, 0.3483], ["Ge", 0.0026, 0.7493, 0.3531], ["Ge", 0.5058, 0.2505, 0.3491], ["Ge", 0.5065, 0.754, 0.3508], ["Ge", 0.1264, 0.1236, 0.3058], ["Ge", 0.3736, 0.3764, 0.3058], ["Ge", 0.1264, 0.6236, 0.3058], ["Ge", 0.3736, 0.8764, 0.3058], ["Ge", 0.6264, 0.1236, 0.3058], ["Ge", 0.8736, 0.3764, 0.3058], ["Ge", 0.6264, 0.6236, 0.3058], ["Ge", 0.8736, 0.8764, 0.3058], ["Ge", 0.0014, 0.9986, 0.2611], ["Ge", 0.2486, 0.2514, 0.2611], ["Ge", 0.0014, 0.4986, 0.2611], ["Ge", 0.2486, 0.7514, 0.2611], ["Ge", 0.5014, 0.9986, 0.2611], ["Ge", 0.7486, 0.2514, 0.2611], ["Ge", 0.5014, 0.4986, 0.2611], ["Ge", 0.7486, 0.7514, 0.2611], ["Ge", 0.3736, 0.1236, 0.2174], ["Ge", 0.3736, 0.6236, 0.2174], ["Ge", 0.8736, 0.1236, 0.2174], ["Ge", 0.8736, 0.6236, 0.2174], ["Si", 0.1264, 0.3764, 0.2174], ["Si", 0.1264, 0.8764, 0.2174], ["Si", 0.6264, 0.3764, 0.2174], ["Si", 0.6264, 0.8764, 0.2174], ["Si", 0.2486, 0.9986, 0.1747], ["Si", 0.2486, 0.4986, 0.1747], ["Si", 0.7486, 0.9986, 0.1747], ["Si", 0.7486, 0.4986, 0.1747], ["Ge", 0.0014, 0.2514, 0.1747], ["Ge", 0.0014, 0.7514, 0.1747], ["Ge", 0.5014, 0.2514, 0.1747], ["Ge", 0.5014, 0.7514, 0.1747], ["Ge", 0.1264, 0.1236, 0.1311], ["Ge", 0.3736, 0.3764, 0.1311], ["Ge", 0.1264, 0.6236, 0.1311], ["Ge", 0.3736, 0.8764, 0.1311], ["Ge", 0.6264, 0.1236, 0.1311], ["Ge", 0.8736, 0.3764, 0.1311], ["Ge", 0.6264, 0.6236, 0.1311], ["Ge", 0.8736, 0.8764, 0.1311], ["Ge", 0.9991, 0.0024, 0.0853], ["Ge", 0.2478, 0.2511, 0.0855], ["Ge", 0.9977, 0.5066, 0.0864], ["Ge", 0.2476, 0.7457, 0.0862], ["Ge", 0.4983, 0.0035, 0.0856], ["Ge", 0.7529, 0.2444, 0.0868], ["Ge", 0.4971, 0.5016, 0.085], ["Ge", 0.7421, 0.7539, 0.0859], ["Ge", 0.3646, 0.118, 0.0397], ["Ge", 0.3649, 0.622, 0.0375], ["Ge", 0.8712, 0.1218, 0.0377], ["Ge", 0.8599, 0.6213, 0.0422], ["Si", 0.126, 0.3849, 0.0437], ["Si", 0.1211, 0.8695, 0.045], ["Si", 0.6279, 0.3698, 0.0468], ["Si", 0.6234, 0.8839, 0.0411], ["Si", 0.2533, 0.969, 0.0013], ["Si", 0.2662, 0.4665, 0.9956], ["Si", 0.7646, 0.9772, 0.9953], ["Si", 0.7565, 0.4705, 0.0027], ["Ge", 0.9801, 0.2871, 0.0019], ["Ge", 0.9721, 0.7675, 0.0023], ["Ge", 0.4942, 0.26, 0.002], ["Ge", 0.4727, 0.7803, 0.0002], ["O", 0.2282, 0.8853, 0.7318], ["Hf", 0.9523, 0.6483, 0.8999], ["O", 0.3659, 0.1027, 0.813], ["Hf", 0.3658, 0.2225, 0.7551], ["O", 0.0713, 0.8853, 0.7973], ["O", 0.9095, 0.7645, 0.5836], ["O", 0.7873, 0.122, 0.761], ["O", 0.8764, 0.6058, 0.8313], ["O", 0.1102, 0.4478, 0.7632], ["O", 0.664, 0.7214, 0.5772], ["O", 0.6742, 0.5172, 0.9655], ["Hf", 0.3943, 0.3542, 0.9191], ["Hf", 0.1598, 0.1129, 0.5152], ["O", 0.4355, 0.2667, 0.8639], ["O", 0.2617, 0.623, 0.7146], ["O", 0.0732, 0.244, 0.8703], ["O", 0.957, 0.9362, 0.7198], ["O", 0.2554, 0.8247, 0.6588], ["O", 0.8947, 0.5818, 0.7502], ["O", 0.9905, 0.0767, 0.4828], ["Hf", 0.7775, 0.5567, 0.699], ["Hf", 0.5792, 0.758, 0.7459], ["Hf", 0.6316, 0.0621, 0.7316], ["Hf", 0.9261, 0.9853, 0.7802], ["O", 0.9865, 0.2707, 0.7119], ["O", 0.1402, 0.0386, 0.5797], ["O", 0.1804, 0.805, 0.5747], ["O", 0.1844, 0.633, 0.8045], ["Hf", 0.9164, 0.1972, 0.8443], ["Ga", 0.1598, 0.8857, 0.8456], ["O", 0.3931, 0.8819, 0.5512], ["O", 0.5612, 0.1074, 0.5929], ["Ga", 0.2515, 0.827, 0.5219], ["O", 0.9432, 0.4906, 0.6751], ["O", 0.0341, 0.236, 0.5427], ["O", 0.3871, 0.3729, 0.4525], ["Hf", 0.4642, 0.9519, 0.8167], ["Hf", 0.7305, 0.7471, 0.8383], ["Hf", 0.7389, 0.1474, 0.6124], ["Hf", 0.5187, 0.5438, 0.8195], ["O", 0.7616, 0.1073, 0.684], ["O", 0.2428, 0.7058, 0.485], ["O", 0.2333, 0.4013, 0.8621], ["O", 0.8493, 0.7288, 0.6743], ["O", 0.0515, 0.7582, 0.8617], ["O", 0.3908, 0.344, 0.715], ["O", 0.8528, 0.8156, 0.794], ["Hf", 0.5841, 0.2295, 0.833], ["Hf", 0.9307, 0.3888, 0.5358], ["Hf", 0.6524, 0.5919, 0.5258], ["O", 0.572, 0.6751, 0.859], ["O", 0.9154, 0.3437, 0.8041], ["Hf", 0.0917, 0.1173, 0.9214], ["O", 0.7518, 0.5555, 0.6354], ["O", 0.6433, 0.4063, 0.819], ["O", 0.9786, 0.4542, 0.595], ["O", 0.8639, 0.3862, 0.986], ["Ga", 0.0098, 0.139, 0.5893], ["O", 0.7097, 0.0299, 0.9528], ["O", 0.0097, 0.7067, 0.9536], ["Ga", 0.3373, 0.3986, 0.6658], ["Hf", 0.3611, 0.9654, 0.6957], ["O", 0.026, 0.483, 0.4962], ["O", 0.7635, 0.3909, 0.7313], ["O", 0.5035, 0.0537, 0.4832], ["O", 0.5251, 0.7322, 0.9514], ["O", 0.5167, 0.2532, 0.9474], ["O", 0.6663, 0.6153, 0.7845], ["O", 0.5458, 0.5266, 0.5711], ["O", 0.6513, 0.2752, 0.64], ["O", 0.2362, 0.4656, 0.9452], ["Hf", 0.0895, 0.551, 0.7107], ["O", 0.3571, 0.8823, 0.9833], ["Hf", 0.4823, 0.0335, 0.5424], ["O", 0.9247, 0.0004, 0.5644], ["O", 0.1934, 0.9549, 0.4948], ["O", 0.5132, 0.0882, 0.6859], ["O", 0.6119, 0.8473, 0.8036], ["O", 0.4201, 0.5353, 0.652], ["Hf", 0.7443, 0.0371, 0.8908], ["O", 0.5597, 0.5357, 0.4781], ["O", 0.0547, 0.2734, 0.9524], ["O", 0.7311, 0.1588, 0.4711], ["Ga", 0.2711, 0.1433, 0.6054], ["O", 0.217, 0.2694, 0.7903], ["O", 0.9081, 0.2092, 0.6282], ["O", 0.4814, 0.9628, 0.7542], ["O", 0.5505, 0.192, 0.7719], ["O", 0.8792, 0.3498, 0.4596], ["O", 0.0034, 0.4882, 0.8991], ["O", 0.787, 0.4869, 0.5346], ["O", 0.0033, 0.9155, 0.6438], ["Ga", 0.1218, 0.3851, 0.9078], ["O", 0.1653, 0.0206, 0.9658], ["O", 0.2887, 0.1104, 0.7189], ["O", 0.0726, 0.7165, 0.7397], ["Hf", 0.8005, 0.4739, 0.7913], ["Hf", 0.9967, 0.7078, 0.7976], ["Ga", 0.3616, 0.6825, 0.6716], ["Hf", 0.6053, 0.6116, 0.919], ["O", 0.6231, 0.6409, 0.7002], ["O", 0.0695, 0.6704, 0.6573], ["O", 0.9203, 0.0971, 0.9056], ["O", 0.3867, 0.4466, 0.7987], ["O", 0.2572, 0.2268, 0.9146], ["O", 0.7416, 0.2189, 0.8634], ["O", 0.747, 0.8693, 0.8804], ["O", 0.0159, 0.1408, 0.792], ["Hf", 0.8193, 0.0701, 0.5139], ["Hf", 0.0245, 0.3401, 0.648], ["O", 0.3842, 0.3802, 0.9897], ["O", 0.8674, 0.8797, 0.9852], ["O", 0.3314, 0.1326, 0.5499], ["O", 0.1724, 0.427, 0.6714], ["O", 0.3993, 0.8574, 0.4497], ["Hf", 0.2784, 0.7387, 0.7656], ["Hf", 0.5734, 0.6144, 0.6197], ["O", 0.6904, 0.9653, 0.538], ["O", 0.5808, 0.0521, 0.8534], ["O", 0.1371, 0.228, 0.6222], ["O", 0.7502, 0.9541, 0.6222], ["O", 0.6915, 0.8928, 0.7194], ["O", 0.2094, 0.2197, 0.4726], ["Ga", 0.7594, 0.8544, 0.5745], ["Ga", 0.3237, 0.8552, 0.6051], ["Hf", 0.258, 0.2032, 0.85], ["O", 0.773, 0.6497, 0.8996], ["O", 0.3694, 0.2679, 0.6304], ["Ga", 0.0544, 0.2884, 0.7669], ["O", 0.1756, 0.0332, 0.8706], ["Ga", 0.5099, 0.195, 0.6406], ["O", 0.4921, 0.4876, 0.8938], ["Ga", 0.8258, 0.2336, 0.7187], ["Hf", 0.0947, 0.8298, 0.6898], ["Hf", 0.8291, 0.9063, 0.6757], ["O", 0.4428, 0.6792, 0.7812], ["Ga", 0.0374, 0.8887, 0.5869], ["O", 0.8617, 0.9027, 0.4602], ["Ga", 0.2267, 0.4673, 0.8078], ["O", 0.4442, 0.7481, 0.6239], ["O", 0.4339, 0.7899, 0.7097], ["O", 0.7972, 0.2049, 0.5548], ["Hf", 0.9229, 0.6206, 0.6223], ["O", 0.7214, 0.7298, 0.4918], ["O", 0.3436, 0.0114, 0.6318], ["O", 0.8545, 0.0311, 0.8352], ["O", 0.3127, 0.8528, 0.8233]]}, "definitions": "The barrier for holes is the channel's valence edge less the insulator's, and that for electrons is the insulator's conduction edge less the channel's. By our own rule, the glass's valence edge passes over one filled level for every 20 anions, which in oxides usually puts it 0.2 to 0.7 eV under the highest, and with nitrogen can put it further. Its conduction edge passes over up to as many empty levels that are spread over fewer than ten atoms.", "run_times": ["r²SCAN and HSE06 on the channel's crystal in our DFT code (8 atoms): 227 s on 16 vCPUs (AMD EPYC).", "melt, quench and vibrations of the glass with PET-MAD, 6 runs (114 atoms): 1,248 to 3,515 s each on 4 vCPUs (AMD EPYC, Intel Xeon).", "r²SCAN relaxation of the glass in our DFT code, 6 runs (114 atoms): 141 to 385 s each on 16 vCPUs (AMD EPYC).", "levels of the glass in our DFT code, once with HSE06 and twice with dielectric-dependent PBE0, 6 runs (114 atoms): 635 to 1,113 s each on 16 vCPUs (AMD EPYC, Intel Xeon).", "melt and quench of the insulator on the channel with PET-MAD, 10 runs (235 atoms): 595 to 1,484 s each on 16 vCPUs (AMD EPYC, Intel Xeon).", "r²SCAN relaxation of the stack in our DFT code, 10 runs (235 atoms): 213 to 1,477 s each on 16 vCPUs (AMD EPYC, Intel Xeon)."]}